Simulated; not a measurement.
{"conductor": "Rh (fcc)", "space_group": "Fm-3m (225)", "shape": "a free-standing (111) film", "atoms_in_the_bare_cut's_repeat": "Rh8", "nominal_thickness_nm_at_r²SCAN's_lattice": 1.76, "series": ["The (111) films of Rh (fcc)", "Conductors' bare films of about 1.8 nm in thickness"], "about": "The ballistic conductance counts the channels that are open along the current, with the atoms at rest. It's the most that this perfect periodic structure could pass, with ideal contacts, and isn't a resistivity: a real line conducts far less once it's longer than a mean free path, and roughness can scatter its surface's states most.", "method": "Plane-wave PAW DFT in VASP, in r²SCAN, PBEsol, RPBE and PBEsol+SOC, at 450 eV, with the datasets Rh_pv, about 15 Å of vacuum and no dipole correction. The structure is r²SCAN's, and in PBEsol and RPBE it's scaled evenly to that method's own bulk volume, without being relaxed again. PBEsol+SOC adds spin–orbit coupling to PBEsol's converged potential, without further self-consistency. The self-consistent run, which gives the work function, has a Gaussian smearing of 0.06 eV, and k-points that span 60 Å or more. In its fixed potential we took the bands and their slopes at 798 k-points in r²SCAN, on a mesh that is 2 times as fine near the Fermi level. Our own script then continued each level linearly across its cell of that mesh, found the chemical potential at 300 K, and averaged the number of open channels over the electrons' energies. The bulk's values are calculated likewise, along the same direction. The nominal thickness is that of a layer that holds the conductor's atoms at the bulk's mean volume for an atom. The excess energy is at 0 K, over as much of the bulk crystal as its atoms make. 1 fΩ m² is 10⁻¹⁵ Ω m², and one quantum is 77.5 µS.", "structure_found_by": "It's a flat cut through the crystal. It keeps r²SCAN's bulk lattice along its plane, in the shortest repeat. PBEsol relaxed all its atoms, both as cut and from a shaken start with no symmetry. The shaken one ended no lower, to within 5 meV, so r²SCAN then relaxed the other. Longer repeats and other packings weren't searched, so it needn't be the lowest form, and a real film might reconstruct or break up. r²SCAN's relaxation has 0.1 eV of smearing, and k-points that span 40 Å or more. With those it also tried a start with parallel moments and one with mixed signs. The cell is 0.015 eV lower with moments, so it was relaxed again with them, and the other methods start from those. Each method's final run also started from larger moments, whose state is taken, with no further relaxation, if it's over 3 meV lower. Another magnetic order may be lower still.", "tests": "Our sums gave free electrons' exact conductance within 1% in one, two and three dimensions, but they can miscount at a node or a small gap, usually upwards, unless the mesh there is very fine. Several metals' bulk conductances are within about 1% of those that a second code, our DFT code, gave by another method, and CoSi's and CuAl2's within 3%. A finer mesh moved most tested bulks' by at most about 1%. In seven films, of Cu, Ru, Mo, NiAl, MoP, CoSi and NbAs, a cutoff of 600 eV, 5 Å more vacuum, denser k-points or a finer mesh for the bands moved r²SCAN's conductance by at most 1.1%, its excess energy by 0.4% and its work function by 0.03 eV (0.7%). ", "lab_check": "The conductance hasn't been checked against measurements. The work functions missed our check, on 24 clean faces of ten elements, in films of 1.5 nm or more, against Derry, Kern and Worth's recommended values (as arXiv:1902.07811 quotes them). On average r²SCAN's were 0.28 eV (5.9%) off, PBEsol's 0.20 eV (4.2%) and RPBE's 0.41 eV (8.7%), mostly too low, where our mark was 5%. Their changes between faces were 38 to 43% off, against a mark of 35%, though about 89% had the right sign.", "doubts": ["Some of these results are doubtful; see the notes after them."], "results": {"r²SCAN": {"ballistic_conductance_along": {"[10-1]": {"in_quanta_of_2e2_over_h_per_nm_of_width": 42.2, "per_area_of_the_cross_section_per_fOhm_m2": 1.86, "the_bulk's_per_fOhm_m2": 2.31, "over_the_bulk's": 0.804, "quanta_with_the_chemical_potential_shifted_by_eV": {"-0.2": 44.3, "-0.1": 42.6, "+0.1": 41.6, "+0.2": 41.5}, "percent_in_the_up_spin": 48, "conductivity_over_the_bulk's_if_all_states_had_one_lifetime": 0.657}, "[1-21]": {"in_quanta_of_2e2_over_h_per_nm_of_width": 41.2, "per_area_of_the_cross_section_per_fOhm_m2": 1.82, "the_bulk's_per_fOhm_m2": 2.31, "over_the_bulk's": 0.787, "quanta_with_the_chemical_potential_shifted_by_eV": {"-0.2": 43.0, "-0.1": 41.5, "+0.1": 40.5, "+0.2": 40.4}, "percent_in_the_up_spin": 49, "conductivity_over_the_bulk's_if_all_states_had_one_lifetime": 0.657}}, "density_of_states_at_the_chemical_potential_per_eV_and_atom_of_the_conductor": 1.36, "the_bulk's_density_of_states": 1.23, "work_function_eV": 5.14, "excess_energy_eV_per_atom": 0.218, "excess_energy_per_nominal_surface_J_m2": 2.23, "moments_in_the_atoms'_spheres_muB": {"least": -0.05, "most": 0.25, "sum": 0.54}}, "PBEsol": {"lengths_scaled_by": 0.9935, "ballistic_conductance_along": {"[10-1]": {"in_quanta_of_2e2_over_h_per_nm_of_width": 41.8, "per_area_of_the_cross_section_per_fOhm_m2": 1.86, "the_bulk's_per_fOhm_m2": 2.33, "over_the_bulk's": 0.798, "quanta_with_the_chemical_potential_shifted_by_eV": {"-0.2": 45.6, "-0.1": 43.4, "+0.1": 42.2, "+0.2": 42.1}, "conductivity_over_the_bulk's_if_all_states_had_one_lifetime": 0.663}, "[1-21]": {"in_quanta_of_2e2_over_h_per_nm_of_width": 40.6, "per_area_of_the_cross_section_per_fOhm_m2": 1.8, "the_bulk's_per_fOhm_m2": 2.32, "over_the_bulk's": 0.776, "quanta_with_the_chemical_potential_shifted_by_eV": {"-0.2": 44.6, "-0.1": 42.3, "+0.1": 41.2, "+0.2": 41.1}, "conductivity_over_the_bulk's_if_all_states_had_one_lifetime": 0.663}}, "density_of_states_at_the_chemical_potential_per_eV_and_atom_of_the_conductor": 1.29, "the_bulk's_density_of_states": 1.24, "work_function_eV": 5.29, "excess_energy_eV_per_atom": 0.232, "excess_energy_per_nominal_surface_J_m2": 2.41, "moments_in_the_atoms'_spheres_muB": "none"}, "RPBE": {"lengths_scaled_by": 1.0128, "ballistic_conductance_along": {"[10-1]": {"in_quanta_of_2e2_over_h_per_nm_of_width": 41.2, "per_area_of_the_cross_section_per_fOhm_m2": 1.79, "the_bulk's_per_fOhm_m2": 2.26, "over_the_bulk's": 0.793, "quanta_with_the_chemical_potential_shifted_by_eV": {"-0.2": 44.8, "-0.1": 43.0, "+0.1": 41.3, "+0.2": 41.0}, "conductivity_over_the_bulk's_if_all_states_had_one_lifetime": 0.653}, "[1-21]": {"in_quanta_of_2e2_over_h_per_nm_of_width": 40.0, "per_area_of_the_cross_section_per_fOhm_m2": 1.74, "the_bulk's_per_fOhm_m2": 2.26, "over_the_bulk's": 0.772, "quanta_with_the_chemical_potential_shifted_by_eV": {"-0.2": 43.7, "-0.1": 41.7, "+0.1": 40.4, "+0.2": 40.0}, "conductivity_over_the_bulk's_if_all_states_had_one_lifetime": 0.653}}, "density_of_states_at_the_chemical_potential_per_eV_and_atom_of_the_conductor": 1.48, "the_bulk's_density_of_states": 1.38, "work_function_eV": 4.97, "excess_energy_eV_per_atom": 0.179, "excess_energy_per_nominal_surface_J_m2": 1.79, "moments_in_the_atoms'_spheres_muB": "none"}, "PBEsol+SOC": {"lengths_scaled_by": 0.9935, "ballistic_conductance_along": {"[10-1]": {"in_quanta_of_2e2_over_h_per_nm_of_width": 41.1, "per_area_of_the_cross_section_per_fOhm_m2": 1.82, "the_bulk's_per_fOhm_m2": 2.28, "over_the_bulk's": 0.799, "quanta_with_the_chemical_potential_shifted_by_eV": {"-0.2": 45.1, "-0.1": 42.8, "+0.1": 41.1, "+0.2": 41.1}, "conductivity_over_the_bulk's_if_all_states_had_one_lifetime": 0.656}, "[1-21]": {"in_quanta_of_2e2_over_h_per_nm_of_width": 39.9, "per_area_of_the_cross_section_per_fOhm_m2": 1.77, "the_bulk's_per_fOhm_m2": 2.28, "over_the_bulk's": 0.777, "quanta_with_the_chemical_potential_shifted_by_eV": {"-0.2": 44.0, "-0.1": 41.5, "+0.1": 40.1, "+0.2": 40.0}, "conductivity_over_the_bulk's_if_all_states_had_one_lifetime": 0.656}}, "density_of_states_at_the_chemical_potential_per_eV_and_atom_of_the_conductor": 1.29, "the_bulk's_density_of_states": 1.24}}, "agreement_on_the_conductance_per_area": {"[10-1]": {"range_across_methods_as_percent_of_their_mean": 4, "it_is": "below the bulk's in every method"}, "[1-21]": {"range_across_methods_as_percent_of_their_mean": 4, "it_is": "below the bulk's in every method"}}, "inside_the_film": {"about": "In r²SCAN. The shares of the conductance along [10-1] weigh each state by its projections on the atoms' spheres, which favour d orbitals.", "layers": 8, "spacings_of_the_top_layers_in_the_bulk_and_here_A": [[2.197, 2.159], [2.197, 2.181], [2.197, 2.206]], "percent_of_the_conductance_by_layer_from_the_top": [["Rh", 13.7], ["Rh", 13.0], ["Rh", 11.4], ["Rh", 11.9], ["Rh", 11.9], ["Rh", 11.4], ["Rh", 13.0], ["Rh", 13.7]]}, "structure_in_r²SCAN": {"repeat_A": [[2.6902, 0.0, 0.0], [1.3451, 2.3298, 0.0]], "currents'_directions": {"[10-1]": [1.0, 0.0, 0.0], "[1-21]": [0.0, -1.0, 0.0]}, "atoms_A": [["Rh", 1.345, 0.777, 7.556], ["Rh", 0.0, 0.0, 9.715], ["Rh", 2.69, 1.553, 11.896], ["Rh", 1.345, 0.777, 14.103], ["Rh", 0.0, 0.0, 16.297], ["Rh", 2.69, 1.553, 18.504], ["Rh", 1.345, 0.777, 20.685], ["Rh", 0.0, 0.0, 22.844]], "their_moments_muB": [0.44, 0.24, -0.04, -0.07, -0.07, -0.04, 0.25, 0.44]}, "notes_on_the_results": {"doubts": ["The density hadn't fully settled in the relaxation's last step, so the structure and the moments that are listed with it are less sure.", "It has moments in r²SCAN, unlike the bulk in these runs. r²SCAN tends to overestimate a metal's moments, so they may be too large or spurious.", "The largest moment in r²SCAN was 0.44 μB in the relaxation, and 0.25 μB in a final run from those moments, with a narrower smearing and denser k-points, so the moments are unsure.", "The methods differ by over half on the largest moment, which is part of their spread."]}, "run_times": ["r²SCAN relaxation of a bulk crystal, in VASP, 2 runs (1 atoms): 15 to 30 s each on 16 vCPUs (AMD EPYC).", "r²SCAN bands of a bulk crystal, in VASP (1 atoms): 231 s on 16 vCPUs (Intel Xeon).", "PBEsol relaxation of a bulk crystal, in VASP, 2 runs (1 atoms): 5 to 12 s each on 16 vCPUs (AMD EPYC).", "PBEsol bands of a bulk crystal, in VASP (1 atoms): 99 s on 16 vCPUs (AMD EPYC).", "RPBE relaxation of a bulk crystal, in VASP, 2 runs (1 atoms): 14 to 16 s each on 16 vCPUs (AMD EPYC).", "RPBE bands of a bulk crystal, in VASP (1 atoms): 103 s on 16 vCPUs (AMD EPYC).", "PBEsol bands with spin–orbit coupling of a bulk crystal, in VASP (1 atoms): 323 s on 16 vCPUs (AMD EPYC).", "PBEsol relaxation of a film, in VASP, 2 runs (8 atoms): 129 to 535 s each on 16 vCPUs (AMD EPYC, Intel Xeon).", "r²SCAN relaxation of a film, in VASP, 2 runs (8 atoms): 363 to 665 s each on 16 vCPUs (AMD EPYC, Intel Xeon).", "r²SCAN single point of a film, in VASP, 3 runs (8 atoms): 404 to 753 s each on 16 vCPUs (AMD EPYC).", "r²SCAN bands of a film, in VASP (8 atoms): 5,055 s on 16 vCPUs (AMD EPYC).", "r²SCAN single point of a bulk crystal, in VASP (1 atoms): 71 s on 16 vCPUs (Intel Xeon).", "PBEsol bands of a film, in VASP (8 atoms): 1,969 s on 16 vCPUs (AMD EPYC).", "PBEsol single point of a film, in VASP (8 atoms): 298 s on 16 vCPUs (AMD EPYC).", "PBEsol single point of a bulk crystal, in VASP (1 atoms): 22 s on 16 vCPUs (AMD EPYC).", "RPBE bands of a film, in VASP (8 atoms): 2,753 s on 16 vCPUs (AMD EPYC).", "RPBE single point of a film, in VASP (8 atoms): 261 s on 16 vCPUs (AMD EPYC).", "RPBE single point of a bulk crystal, in VASP (1 atoms): 17 s on 16 vCPUs (AMD EPYC).", "PBEsol bands with spin–orbit coupling of a film, in VASP (8 atoms): 3,476 s on 16 vCPUs (AMD EPYC)."]}